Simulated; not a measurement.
{"formula": "Am2Pd2Zn", "space_group": "Immm", "property": "electric field gradients and quadrupole couplings", "method": {"name": "r²SCAN", "program": "our DFT code", "known_error": "In our tests on 74 crystals, none a known magnet or with a U, 83 quadrupole couplings lay typically 10% from the measured ones, but small ones can be far off, and in four salts with nearly degenerate d orbitals Fe's Mössbauer splittings were mostly 1.6 to 3 times too large."}, "notes": ["The gradients are for atoms at rest. Vzz is the tensor's principal value of largest size. A coupling is the size of eQVzz/h, for the isotope's tabulated quadrupole moment Q (Stone, IAEA, INDC(NDS)-0833, 2021).", "Spin–orbit coupling is left out, which can move the gradients at and beside Am. In our tests it moved some heavy elements' by next to nothing, and Bi's in Bi₂Se₃ by over half.", "The gradient at Pd is what is left of large parts that cancel. In our repeats of gradients over 0.3 × 10²¹ V/m² that passed our other checks, our DFT code's and VASP's sizes differed by over a quarter at 3 of 36 sites of Pd and 12 of 55 of Pt.", "The gradients are those of the magnetic state, whose order, uneven filling of the orbitals or slight distortion can give a site a gradient or an asymmetry that the structure's symmetry forbids. Where it makes a site's atoms differ, the largest is given. An NQR line leaves out the hyperfine field of that order, which would split it.", "The remaining notes are on the crystal's structure and ground state.", "Rough estimates, from structures that learned potentials relaxed, put some other structures of this formula higher, and DFT didn't calculate them.", "Nearly all the compounds of Am from which the hull is built are copies of like elements' compounds, so a missing competing phase is likelier than usual.", "A partly filled 5f shell has several states in r²SCAN, and a calculation can end in one that is up to 0.1 eV per atom above the lowest, with another gap and another ranking of the magnetic orders. In our tests, r²SCAN's volumes for metals with moments on americium ran from 4 to 15% too large. In our tests against measurement, r²SCAN bound trivalent americium too weakly, by about 0.8 eV for each Am atom, and tetravalent by 0.4. So it can make americium divalent where it really isn't.", "The ground state's moments on americium are the spins alone, without the orbital moments that spin–orbit coupling brings. In trivalent americium, the usual kind, the orbital moment cancels the spin, so americium may really have no moment.", "DFT can miss strong correlation in the 5f bands of americium, so the real states at the Fermi level may be quite different.", "r²SCAN can give a metal moments that are too large, or that the real one lacks, and can choose the wrong order."], "caution": "Some of these results are doubtful; see the notes after them.", "structure": {"cell": {"a": 4.322, "b": 5.648, "c": 8.966}, "sites": [["Am", "4i", 0, 0, 0.3008], ["Pd", "4g", 0, 0.2561, 0], ["Zn", "2b", 0, 0.5, 0.5]], "relaxed_in": "r²SCAN", "starting_structure": "a guess, made by putting other elements into another crystal's structure, with its cell estimated from like compounds, by learned potentials and a fit to DFT's volumes"}, "values": {"sites": {"Am": {"Vzz_1e21_V_per_m2": null}, "Pd": {"Vzz_1e21_V_per_m2": -10.4, "asymmetry": 0.96, "isotope": "105Pd", "quadrupole_coupling_size_MHz": 166, "highest_NQR_line_MHz": 44.1}, "Zn": {"Vzz_1e21_V_per_m2": 6.61, "asymmetry": 0.94, "Vzz_axis": "along c", "isotope": "67Zn", "quadrupole_coupling_size_MHz": 19.5, "highest_NQR_line_MHz": 5.21}}}, "ground_state": {"method": "r²SCAN", "program": "our DFT code", "energy_above_hull_meV_per_atom": 0, "magnetic_order": "ferromagnetic"}, "notes_on_the_results": {"notes": ["In 10²¹ V/m², Vzz comes out as +21.3 (asymmetry 0.74) at Am. That isn't given as a value, since the f shell may be partly filled, and this calculation can't be relied on for which of its orbitals are filled.", "At Pd, a coarser mesh of k-points may change the gradient by up to a quarter, or by 0.04 × 10²¹ V/m² where it is small.", "Where the asymmetry is near 1, Vzz's sign and axis say little.", "The remaining notes are on the crystal's structure and ground state.", "Spin–orbit coupling takes the ground state's density of states at the Fermi level from 0.62 to 1.08 per eV per atom. So large a change may come from a sharp peak, and is then unreliable."]}, "run_times": {"this_property": ["Our DFT code, r²SCAN single point with electric field gradients, 2 runs (5 atoms, spin-polarised): 61 s (1,944 k-points) and 87 s (3,645 k-points) on 16 vCPUs (Intel Xeon)."]}}